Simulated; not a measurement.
{"formula": "Cr4GaAl", "space_group": "Cmmm", "property": "relaxed structure and formation energy", "method": {"name": "r²SCAN", "program": "dft", "known_error": "On magnetic metals in our tests, it missed measured formation enthalpies by 0.08 eV per atom and volumes by 2% on average. Its competing phases and elements may have used any of our builds. Put on one zero, their energies agreed within 0.13 meV per atom in nine of ten, but about one magnetic run in fifty ended in another state."}, "notes": ["A learned potential took the relaxation's first steps, and DFT finished it. No distortion of lower symmetry was looked for, except any that an order of spins or orbitals brings, so the crystal may be unstable against one.", "The hull is built from a list of measured and predicted phases of these elements, in the same method. Most of those were relaxed by a learned potential and then loosely by DFT, which in a few left the potential's cell as it was.", "In our tests the cohesive energies of 22 transition metals missed by 0.4 eV per atom on average, and a compound carries its elements' errors in proportion.", "A label such as Cr1 counts that element's sites, in the structure's order.", "r²SCAN puts the magnetic metals Cr, Fe and Co too low in energy beside many of their compounds, so one that has been made can seem unstable, most of all where that element is among its competing phases. In our tests, the formation energies of CoSb, Co₂P, Zr₂Co, HfCo₂, FeGe, FeSi and Cr₃Si lay about 0.1 to 0.2 eV per atom above measured ones, but those of Pt's alloys with Cr or Fe (CrPt₃, FePt, FePt₃ and Fe₃Pt) lay about as far below.", "r²SCAN can give a metal moments that are too large, or that the real one lacks, and can choose the wrong order."], "caution": "Some of these results are doubtful; see the notes after them.", "values": {"formation_energy_eV_per_atom": -0.108, "energy_above_hull_meV_per_atom": 23, "cohesive_energy_eV_per_atom": 3.5, "band_gap_eV": 0.0, "states_at_fermi_level_per_eV_per_atom": 0.18, "unenhanced_sommerfeld_coefficient_mJ_per_K2_per_mol_of_atoms": 0.42, "density_g_per_cm3": 6.28, "volume_Å3_per_atom": 13.43, "magnetic_order": "antiferromagnetic", "kind_of_order_is_decided_in_this_method": true, "net_moment_μB_per_formula_unit": 0.0, "dimensions_of_bonding": 3, "is_polar": false, "nearest_neighbours_Å": {"Cr–Cr": 2.52, "Cr–Al": 2.63, "Cr–Ga": 2.63}, "neighbours": {"Cr1": "9 Cr (4 at 2.52 to 2.53 and 5 at 3.02 to 3.07 Å), 2 Al at 2.63 Å and 3 Ga (2 at 2.63 and 1 at 2.89 Å)", "Cr2": "9 Cr (4 at 2.52, 4 at 3.02 and 1 at 3.08 Å), 2 Ga at 2.63 Å and 3 Al (2 at 2.63 and 1 at 2.88 Å)", "Ga": "10 Cr (8 at 2.63 and 2 at 2.89 Å) and 4 Al at 3.02 Å", "Al": "10 Cr (8 at 2.63 and 2 at 2.88 Å) and 4 Ga at 3.02 Å"}, "lowest_mixture_of_other_formulas": [{"formula": "Cr4Al", "space_group": "I4/m", "share_of_atoms": 0.556, "formation_energy_eV_per_atom": -0.113, "structure_is_from": "Alexandria"}, {"formula": "CrGa", "space_group": "P4/mmm", "share_of_atoms": 0.333, "formation_energy_eV_per_atom": -0.126, "structure_is_by_analogy": true}, {"formula": "CrAl", "space_group": "Pm-3m", "share_of_atoms": 0.111, "formation_energy_eV_per_atom": -0.232, "structure_is_by_analogy": true}], "energy_above_that_mixture_meV_per_atom": 23}, "structure": {"cell": {"a": 4.27, "b": 8.842, "c": 4.27}, "sites": [["Cr", "4i", 0, 0.3265, 0], ["Cr", "4j", 0, 0.1741, 0.5], ["Ga", "2a", 0, 0, 0], ["Al", "2c", 0.5, 0, 0.5]], "relaxed_in": "r²SCAN", "before_relaxation": {"source": "a calculated one from the Alexandria database", "space_group": "Cmmm", "cell": {"a": 4.193, "b": 8.566, "c": 4.194}, "sites": [["Cr", "4i", 0, 0.3162, 0], ["Cr", "4j", 0, 0.1838, 0.5], ["Ga", "2a", 0, 0, 0], ["Al", "2c", 0.5, 0, 0.5]]}}, "notes_on_the_results": {"notes": ["The states at the Fermi level are averaged over about 0.1 eV. Its bands overlap so little that this average may be what gives it most of them, so they and the Sommerfeld coefficient are only rough.", "The formation energy is relative to antiferromagnetic bcc Cr, α-Ga and fcc Al.", "Another structure of this formula, one from OQMD in space group P4/mmm, lies 6 meV per atom below the crystal. That structure has a formation energy of −0.114 eV per atom and 13.4 Å³ per atom, and is listed with 6 atoms in its primitive cell. On its own mesh of k-points, that structure's gap is zero in r²SCAN.", "It has no gap, as the valence and conduction bands overlap, by at least 0.11 eV."]}, "run_times": {"relaxation_and_ground_state": ["The learned potential PET-OMat, first guess at the structure, which DFT may not use (6 atoms): 11 s on 4 vCPUs (AMD EPYC).", "r²SCAN single point, 30 runs: from 6 s (6 atoms, 480 k-points, light settings) to 49 s (12 atoms, 240 k-points, spin-polarised, light settings) on 4 vCPUs (AMD EPYC), summing to 8.6 min.", "r²SCAN single point, 14 runs (12 atoms, spin-polarised): from 9 s to 23 s (both of those: 288 k-points, light settings) on 16 vCPUs (AMD EPYC), summing to 3.1 min.", "r²SCAN relaxation, 13 runs: from 8 s (6 atoms, 640 k-points, 5 steps) to 36 s (12 atoms, 280 k-points, spin-polarised, 12 steps) on 16 vCPUs (AMD EPYC), summing to 3.8 min.", "r²SCAN single point (6 atoms, 420 k-points, spin-polarised, light settings): 2.5 min on 4 vCPUs (AMD EPYC).", "r²SCAN single point with band energies, 5 runs (12 atoms, 512 k-points, spin-polarised): from 11 s (bands at 27 k-points) to 30 s (bands at 381 k-points) on 16 vCPUs (AMD EPYC), summing to 1.8 min.", "Together these used 3.1 vCPU-hours."]}}